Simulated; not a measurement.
{"formula": "BaSrZn2O2Se2", "space_group": "P3m1", "property": "spin–orbit splittings at the band edges", "method": {"name": "r²SCAN with spin–orbit coupling", "program": "dft", "known_error": "In our tests on 11 semiconductors with no atom heavier than tellurium, r²SCAN's split-off energies were typically 5% under the measured ones (in Carrier and Wei, arXiv:cond-mat/0403409), while its gaps are usually too narrow, and its spin splittings have had only one test against measurement (Sakano et al., arXiv:1205.3005)."}, "notes": ["The bands, and so the gap, were made self-consistent with spin–orbit coupling, with no atom moved.", "The remaining notes are on the crystal's structure and ground state.", "The gap in r²SCAN is typically 20 to 30% too narrow, by our tests."], "values": {"r²SCAN_gap_without_the_coupling_eV": 2.59, "r²SCAN_gap_with_the_coupling_eV": 2.49, "valence_top_at": "Γ", "conduction_bottom_at": "Γ", "valence_spin_splitting_meV": 0, "valence_spin_splitting_coefficient_α_eV_Å": "under 0.05", "conduction_spin_splitting_meV": 0, "conduction_spin_splitting_coefficient_α_eV_Å": 0.15}, "structure": {"cell": {"a": 4.091, "c": 12.048}, "sites": [["Ba", "1a", 0, 0, 0], ["Sr", "1b", "1/3", "2/3", 0.4996], ["Zn", "1c", "2/3", "1/3", 0.2891], ["Zn", "1c", "2/3", "1/3", 0.7716], ["O", "1c", "2/3", "1/3", 0.4456], ["O", "1c", "2/3", "1/3", 0.9285], ["Se", "1a", 0, 0, 0.6974], ["Se", "1b", "1/3", "2/3", 0.2145]], "relaxed_in": "r²SCAN", "starting_structure": "a calculated one from the Open Quantum Materials Database"}, "ground_state": {"method": "r²SCAN", "program": "dft", "energy_above_hull_meV_per_atom": 24, "magnetic_order": "none"}, "notes_on_the_results": {"notes": ["Without the coupling, neither edge is a threefold level that lies clear of the other bands, so no split-off energy is given.", "Spins at the valence edge: the band's two branches lie within 1 meV of each other. Near Γ they have no splitting that is linear in k, or one with a coefficient under 0.05 eV Å.", "Spins at the conduction edge: the band's two branches lie within 1 meV of each other. Near Γ they part by 2αk, with a linear coefficient α of 0.15 eV Å across [0 0 1] and next to nothing along it. The spins circle round the point at right angles to k, in Rashba's pattern. Their component along any one axis makes up at most 50% of their squared length, with each direction of k weighted by its splitting squared. Rashba's pattern makes up 100% of the spins' squared length, with the same weights."]}, "run_times": {"this_property": ["r²SCAN+SOC single point with band energies (8 atoms, 72 k-points, with a search for the band edges over many further k-points): 21 s on 16 vCPUs (AMD EPYC)."]}}